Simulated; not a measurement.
{"formula": "SrLa", "space_group": "P4/nmm", "property": "a calculation that gave no result", "of": {"calculation": "magnetocrystalline anisotropy", "settings": {"functional": "r2SCAN", "self-consistent": false}}, "method": {"name": "magnetocrystalline anisotropy, for the crystal as relaxed in r²SCAN", "program": "dft"}, "caution": "The crystal's structure or ground state is in some doubt; see the notes after the results.", "structure": {"origin_choice": 2, "cell": {"a": 4.007, "c": 11.652}, "sites": [["Sr", "2c", 0.25, 0.25, 0.1455], ["La", "2c", 0.25, 0.25, 0.6009]], "relaxed_in": "r²SCAN", "starting_structure": "a calculated one from the Alexandria database"}, "ground_state": {"method": "r²SCAN", "program": "dft", "energy_above_hull_meV_per_atom": 65, "magnetic_order": "antiferromagnetic"}, "notes_on_the_results": {"notes": ["The anisotropy is not settled, since the spins' response to spin–orbit coupling could not be solved.", "The remaining notes are on the crystal's structure and ground state.", "DFT often gives a metal weak moments that the real one lacks, so this one's may not be real."]}, "run_times": {"this_calculation": ["r²SCAN single point with force-theorem magnetic anisotropy, stopped by an error, 2 runs (8 atoms, 98 k-points, spin-polarised): 81 to 90 s each on 16 vCPUs (Intel Xeon)."]}}